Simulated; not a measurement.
{"formula": "BaBS3", "space_group": "P1", "property": "Pockels effect", "method": {"name": "r²SCAN perturbation theory for χ⁽²⁾, the Raman tensors and the Born charges, and r²SCAN+rVV10 finite displacements for the vibrations at Γ, in a clamped cell at 0 K and at low optical frequency", "program": "The DFT code, with our own scripts for combining those by Veithen, Gonze and Ghosez's formula", "known_error": "In our tests on ten bulk crystals with gaps over 1.5 eV in r²SCAN, a main entry was typically 16% from the measured one and 0.6 to 1.3 times it, but three or four times off against films of AlN and GaN, and other entries were rougher."}, "notes": ["r is in Voigt's notation, with x along a, y along b and z normal to both. Symmetry gives the entries that aren't listed, and all change sign in the inverted crystal.", "Each largest value is over all polarisations of the light and directions of the field. The field's sense, which isn't given, is the one that makes r positive, and its parts' signs follow that.", "A field E changes the refractive index n by −n³rE/2.", "The electrons' and the ions' parts are given for the six largest entries only.", "The remaining notes are on the crystal's structure and ground state.", "The gap in r²SCAN+rVV10 is typically 20 to 30% too narrow, by our tests."], "structure": {"cell": {"a": 4.38, "b": 6.617, "c": 9.372, "alpha": 70.56, "beta": 78.41, "gamma": 89.7}, "sites": [["Ba", "1a", 0, 0, 0], ["Ba", "1a", 0.2081, 0.6814, 0.5655], ["B", "1a", 0.2783, 0.3272, 0.232], ["B", "1a", 0.5497, 0.592, 0.8777], ["S", "1a", 0.3848, 0.5874, 0.0752], ["S", "1a", 0.42, 0.0743, 0.2376], ["S", "1a", 0.5927, 0.3672, 0.8095], ["S", "1a", 0.638, 0.8687, 0.751], ["S", "1a", 0.8134, 0.6377, 0.3421], ["S", "1a", 0.9913, 0.3358, 0.3994]], "relaxed_in": "r²SCAN+rVV10", "starting_structure": "a calculated one from the Alexandria database"}, "values": {"largest_r_pm_per_V": 4.21, "largest_n3r_pm_per_V": 38.3, "largest_n3r_over_the_permittivity_along_the_field_pm_per_V": 3.75, "of_the_largest_r": {"light_polarised": "at θ = 65° from z and φ = 63° from x", "field": "at θ = 86° from z and φ = 95° from x", "electrons_part_pm_per_V": 2.11, "ions_part_pm_per_V": 2.09, "clamped_permittivity_along_the_field": 10.2, "vibrations_that_give_most": [{"frequency_cm-1": 54, "part_pm_per_V": 2.29, "kinetic_energy": "62% on Ba and 37% on S"}, {"frequency_cm-1": 124, "part_pm_per_V": -0.95, "kinetic_energy": "53% on S and 42% on Ba"}, {"frequency_cm-1": 69, "part_pm_per_V": 0.75, "kinetic_energy": "51% on S and 46% on Ba"}]}, "of_the_largest_n3r": {"light_polarised": "at θ = 68° from z and φ = 76° from x", "field": "at θ = 85° from z and φ = 88° from x", "refractive_index": 2.125, "r_pm_per_V": 3.99, "electrons_part_pm_per_V": 2.16, "ions_part_pm_per_V": 1.83, "vibrations_that_give_most": [{"frequency_cm-1": 54, "part_pm_per_V": 2.13, "kinetic_energy": "62% on Ba and 37% on S"}, {"frequency_cm-1": 124, "part_pm_per_V": -0.84, "kinetic_energy": "53% on S and 42% on Ba"}]}, "r_pm_per_V": {"r22": 2.76, "r52": 2.59, "r42": 1.48, "r62": 1.22, "r12": -1.13, "r43": -1.09, "r13": -1.06, "r61": -0.99, "r23": 0.98, "r32": -0.87, "r63": 0.83, "r51": -0.64, "r41": 0.54, "r21": 0.33, "r53": 0.29, "r33": -0.2, "r31": -0.16, "r11": -0.03}, "electrons_parts_pm_per_V": {"r22": 1.62, "r52": 0.45, "r42": 0.73, "r62": 0.9, "r12": -0.72, "r43": -0.47}, "ions_parts_pm_per_V": {"r22": 1.14, "r52": 2.14, "r42": 0.75, "r62": 0.33, "r12": -0.41, "r43": -0.62}, "refractive_indices_for_light_polarised": {"at θ = 76° from z and φ = 20° from x": 1.915, "at θ = 23° from z and φ = −105° from x": 2.124, "at θ = 72° from z and φ = 114° from x": 2.264}}, "ground_state": {"method": "r²SCAN+rVV10", "program": "dft", "energy_above_hull_meV_per_atom": 55, "magnetic_order": "none"}, "notes_on_the_results": {"notes": ["The electrons' response keeps r²SCAN's own gap, which is about 1.9 eV on its k-mesh, though a mesh can miss the band edges. The cell is clamped, as above its acoustic resonances, so the part that a piezoelectric strain adds is left out.", "The ratio of n³r to the clamped permittivity along the field is largest for about the same light and field as n³r. That permittivity is 10.2."]}, "run_times": {"this_property": ["r²SCAN DFPT Raman tensors and χ⁽²⁾ with their ground state (10 atoms, 72 k-points, further k-points of its own for the field's response): 6 s on one H100 GPU.", "r²SCAN+rVV10 finite-difference Γ-point phonons with their ground state (10 atoms, 72 k-points): 9 s on one H100 GPU.", "r²SCAN DFPT permittivity and Born charges with their ground state (10 atoms, 72 k-points, further k-points of its own for the field's response): 17 s on 16 vCPUs (AMD EPYC).", "Together these used 4.5 vCPU-minutes and 16 s of an H100."]}}